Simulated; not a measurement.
{"material": "amorphous SiO₂/largely crystalline HfO₂ with an oxide layer of 50% Mo and 50% Yb", "family": "dipole layers between amorphous silica and largely crystalline hafnia", "design": {"dopant": "Yb", "codopant": "Mo", "share": 50}, "added_cations_1e14_per_cm2": {"Mo": 3.63, "Yb": 3.63}, "method": "Learned potentials made this structure. NEP89 quenched the two films, and PET-MAD relaxed them, and then, with every mass set to 25 u, melted the middle of the stack at 5000 K, held it at 3200 K for 4.5 ps, cooled it to 1400 K in 9 ps and then to 100 K, and relaxed it. r²SCAN in VASP at 420 eV (PAW, Γ point, dipole correction) then relaxed it for up to 12 steps, towards 0.12 eV/Å. Atoms tagged 0 stayed where the potentials put them, and those tagged 2 moved as one body. A threshold shift is the vacuum step of a blank, which is the same stack with a layer of HfO₂, less this stack's. The learned potential is poor for open 4f shells, so it melted Lu in place of Yb, and only the DFT relaxation tells the two apart. There Yb is trivalent, with its 4f electrons held in the core, so their levels are left out of the gap. Our DFT code has no PAW file of Eu, Gd or Yb with 4f in the core, so VASP calculated these cells. The undoped ones are our DFT code's.", "check_against_measurements": "This method missed its check: for six elements, differences between mean shifts were 0.32 V off, where 0.25 was allowed and predicting no change gives 0.44. That supports a large change's direction, and not its size. The other quantities are unchecked. No measured shift was compared for Mo. No measured shift was compared for Yb.", "limits": "There is no silicon channel, gate metal or fixed charge, and the layer was put at the interface by hand. The potentials have no explicit long-range electrostatics. PET-MAD's energies favour large dipoles more than r²SCAN's do, so it probably exaggerates differences between layers. The slab's free faces can set its gap. The melt's height is fixed by an assumed volume for each oxide, which the added thickness mostly repeats.", "note": "This is one small glass. Its step scatters from glass to glass by 0.6 to 1.2 V, depending on the layer, so only the mean of many is a prediction. A state's shares are of its weight inside VASP's PAW spheres, and another division would give other shares.", "zero_of_the_shifts": "The blank only adds HfO₂ to HfO₂, which should shift nothing, yet its vacuum step lies 0.26 ± 0.05 V from that of the stack with no layer, for an unknown cause. So the zero of these shifts is unsure by about that much, and those from the blank were mostly more negative than the measured ones. This layer's mean shift is negative from the blank and positive from the stack with no layer, so the calculation doesn't show which way it moves a threshold.", "threshold_shift_of_all_cells_V": {"mean": -0.118, "standard_error": 0.078, "cells": 128, "mean_from_the_stack_with_no_layer": 0.147}, "r2SCAN": {"vacuum_step_hafnia_less_silica_eV": -1.376, "slab_gap_eV": 1.985, "highest_filled_state_shares": {"O": 0.94, "Si": 0.0, "Hf": 0.06, "Yb": 0.0, "Mo": 0.0}, "lowest_empty_state_shares": {"O": 0.23, "Si": 0.0, "Hf": 0.02, "Yb": 0.02, "Mo": 0.72}, "threshold_shift_V": -0.25, "largest_force_left_eV_per_angstrom": 0.131, "dopants": {"Mo": {"effective_coordination_number": 4.11, "oxygen_bond_angstrom": 1.802, "share_of_its_oxygens_on_Si": 0.06, "share_of_its_oxygens_on_Hf": 0.53}, "Yb": {"effective_coordination_number": 5.42, "oxygen_bond_angstrom": 2.178, "share_of_its_oxygens_on_Si": 0.55, "share_of_its_oxygens_on_Hf": 0.35}}, "Si_O_Si_bridges": 41, "oxygens_on_one_Si": 14, "O_O_bonds": 0}, "structure_from_the_learned_potentials": {"cell_angstrom": [10.5, 10.5, 30.0], "elements": "O Si O O O O O O O O O O O Si Si Si O O Si Si O O O O Si Si O Si Si O Si O Si O O O O Si O Si Si O O O Si O O O O O Si O O O O O O O Si O Si O Si O O Si Si Si Si O O O O Hf O O O Hf O O O Hf O O Hf O O Hf Hf O O Hf O O O O Hf O O O O Hf Hf O Hf O Hf Hf O Hf O O O Hf O O Hf O O Hf O O O Hf Hf O Hf O O O O Hf Hf O O Hf O O O O O Hf O O O O Yb O O O Mo Yb O Mo O Mo Yb Yb O O O O O O O O O O Mo O", "tags": "10011000111011110011001000001110011011000111110101101001111000011100110012112122211122112221111112212122222121121222112122112111221221122111222111111111111111111111111111", "positions_angstrom": [[2.386, 2.22, 14.403], [8.002, 7.991, 6.191], [7.133, 3.147, 7.562], [8.041, 6.482, 9.613], [1.43, 6.776, 11.072], [8.863, 3.274, 5.654], [6.727, 7.056, 5.805], [1.797, 2.548, 8.641], [0.935, 9.409, 11.468], [1.735, 3.578, 17.107], [3.324, 7.793, 9.904], [3.029, 1.208, 6.727], [8.73, 9.571, 14.135], [3.688, 1.755, 13.612], [0.201, 3.943, 12.181], [4.055, 6.914, 16.486], [7.755, 9.486, 5.53], [6.931, 1.698, 5.305], [3.332, 4.22, 12.167], [4.234, 9.401, 12.493], [6.109, 5.636, 7.937], [7.339, 0.576, 7.666], [0.236, 3.468, 10.581], [2.779, 5.827, 8.543], [5.842, 5.8, 6.35], [6.678, 1.872, 8.432], [9.803, 2.257, 8.11], [6.895, 0.259, 6.107], [4.524, 8.795, 9.559], [5.141, 6.941, 15.277], [1.519, 8.061, 12.117], [10.271, 7.116, 8.322], [10.006, 3.238, 6.792], [7.258, 0.581, 16.748], [3.761, 2.675, 12.223], [5.298, 10.439, 6.109], [6.0, 5.649, 10.831], [6.084, 5.133, 12.385], [10.113, 4.796, 7.237], [2.876, 5.554, 6.943], [8.895, 7.682, 8.981], [7.186, 2.066, 9.902], [1.769, 4.335, 12.765], [4.722, 9.627, 10.946], [10.104, 10.036, 10.796], [10.005, 5.26, 12.838], [8.03, 8.326, 7.776], [3.263, 4.992, 10.758], [1.516, 6.285, 6.358], [5.595, 8.991, 13.38], [6.693, 6.579, 15.129], [4.183, 9.732, 8.275], [3.586, 0.23, 13.071], [0.881, 2.665, 6.142], [4.234, 6.1, 6.22], [9.412, 8.9, 9.897], [6.903, 6.044, 13.559], [3.087, 8.243, 12.58], [2.661, 6.334, 10.059], [3.01, 3.944, 6.75], [10.464, 6.344, 6.899], [6.355, 4.455, 5.535], [4.367, 0.51, 7.313], [9.726, 2.829, 12.881], [0.153, 0.871, 10.054], [6.433, 6.345, 9.399], [2.219, 2.569, 7.061], [7.271, 3.165, 5.949], [0.368, 2.31, 9.375], [5.789, 7.829, 9.293], [9.401, 7.14, 5.892], [5.075, 1.674, 8.215], [5.07, 0.599, 18.542], [8.99, 9.965, 24.267], [0.138, 7.508, 15.928], [1.716, 8.538, 18.614], [5.49, 8.502, 22.873], [8.886, 2.359, 20.051], [1.99, 0.725, 22.687], [1.991, 3.25, 22.875], [7.241, 0.759, 24.642], [3.371, 9.933, 18.122], [6.235, 9.584, 20.64], [7.502, 8.423, 11.647], [7.239, 7.383, 23.163], [3.738, 6.01, 24.634], [7.817, 3.053, 18.222], [6.218, 4.696, 18.017], [1.991, 9.967, 24.268], [3.741, 8.818, 24.694], [8.988, 0.719, 22.684], [2.001, 8.282, 20.538], [7.06, 1.971, 20.9], [7.908, 7.554, 15.559], [0.245, 2.062, 20.97], [9.239, 4.225, 20.326], [10.341, 9.866, 18.765], [3.74, 0.759, 24.638], [1.99, 8.5, 22.876], [2.662, 4.849, 19.709], [5.491, 5.976, 22.682], [1.991, 5.24, 17.891], [3.74, 2.134, 23.167], [8.99, 3.245, 22.878], [5.49, 4.719, 24.263], [7.237, 3.569, 24.693], [3.739, 7.386, 23.165], [9.038, 6.415, 16.953], [7.239, 8.817, 24.69], [5.304, 1.481, 16.472], [3.732, 2.076, 21.002], [0.242, 3.566, 24.693], [1.108, 10.095, 14.829], [5.491, 9.968, 24.267], [8.992, 8.496, 22.875], [0.238, 6.007, 24.643], [9.335, 6.133, 20.095], [8.566, 10.243, 19.727], [8.994, 5.969, 22.682], [1.927, 1.075, 20.542], [1.984, 5.974, 22.684], [3.741, 3.569, 24.693], [9.92, 1.835, 15.814], [4.112, 5.18, 20.926], [0.24, 7.38, 23.168], [0.37, 7.186, 21.0], [5.379, 0.893, 20.506], [3.47, 0.662, 16.534], [0.241, 8.816, 24.695], [7.24, 6.01, 24.634], [9.67, 1.423, 18.375], [1.99, 4.718, 24.266], [7.239, 2.132, 23.168], [9.277, 8.04, 18.743], [6.62, 8.408, 18.239], [0.241, 2.131, 23.167], [5.49, 3.252, 22.873], [7.658, 7.274, 20.82], [5.629, 4.719, 19.91], [0.728, 9.901, 20.631], [5.493, 0.726, 22.686], [8.99, 4.717, 24.267], [0.238, 0.757, 24.639], [7.938, 5.805, 18.514], [7.588, 2.852, 15.565], [6.659, 0.658, 12.549], [8.492, 4.267, 14.143], [3.383, 9.982, 20.28], [8.98, 0.078, 11.822], [4.547, 5.012, 12.947], [10.256, 9.109, 15.136], [0.944, 5.92, 14.5], [3.929, 8.409, 17.031], [7.342, 9.56, 12.874], [0.122, 5.832, 18.322], [8.452, 1.908, 16.815], [7.999, 2.038, 11.717], [1.577, 1.733, 16.211], [3.696, 7.153, 21.001], [7.011, 3.812, 12.507], [7.101, 5.329, 16.115], [9.833, 9.811, 16.71], [5.183, 3.186, 17.285], [9.821, 5.105, 15.62], [5.01, 1.861, 14.553], [1.682, 0.68, 18.5], [4.517, 5.881, 17.659], [0.659, 7.76, 13.466], [7.473, 8.727, 19.663], [2.593, 6.25, 16.054]]}, "structure_after_r2SCAN": {"cell_angstrom": [10.5, 10.5, 30.0], "elements": "O Si O O O O O O O O O O O Si Si Si O O Si Si O O O O Si Si O Si Si O Si O Si O O O O Si O Si Si O O O Si O O O O O Si O O O O O O O Si O Si O Si O O Si Si Si Si O O O O Hf O O O Hf O O O Hf O O Hf O O Hf Hf O O Hf O O O O Hf O O O O Hf Hf O Hf O Hf Hf O Hf O O O Hf O O Hf O O Hf O O O Hf Hf O Hf O O O O Hf Hf O O Hf O O O O O Hf O O O O Yb O O O Mo Yb O Mo O Mo Yb Yb O O O O O O O O O O Mo O", "tags": "10011000111011110011001000001110011011000111110101101001111000011100110012112122211122112221111112212122222121121222112122112111221221122111222111111111111111111111111111", "positions_angstrom": [[2.168, 2.085, 14.325], [8.002, 7.991, 6.191], [7.133, 3.147, 7.562], [8.012, 6.493, 9.611], [1.345, 6.754, 11.027], [8.863, 3.274, 5.654], [6.727, 7.056, 5.805], [1.797, 2.548, 8.641], [0.871, 9.376, 11.542], [1.361, 3.271, 17.022], [3.263, 7.78, 9.893], [3.029, 1.208, 6.727], [8.635, 9.109, 13.909], [3.489, 1.644, 13.549], [0.085, 3.878, 12.166], [3.844, 6.611, 16.41], [7.755, 9.486, 5.53], [6.931, 1.698, 5.305], [3.205, 4.149, 12.135], [4.141, 9.312, 12.466], [6.109, 5.636, 7.937], [7.339, 0.576, 7.666], [0.164, 3.405, 10.579], [2.779, 5.827, 8.543], [5.842, 5.8, 6.35], [6.678, 1.872, 8.432], [9.803, 2.257, 8.11], [6.895, 0.259, 6.107], [4.475, 8.772, 9.541], [4.906, 6.788, 15.188], [1.45, 7.993, 12.115], [10.271, 7.116, 8.322], [10.006, 3.238, 6.792], [6.961, 0.334, 16.473], [3.595, 2.593, 12.184], [5.298, 10.439, 6.109], [5.9, 5.659, 10.782], [5.958, 5.103, 12.314], [10.113, 4.796, 7.237], [2.876, 5.554, 6.943], [8.895, 7.682, 8.981], [7.164, 2.033, 9.908], [1.649, 4.278, 12.752], [4.653, 9.582, 10.938], [10.08, 10.026, 10.811], [9.862, 5.196, 12.788], [8.03, 8.326, 7.776], [3.134, 4.943, 10.743], [1.516, 6.285, 6.358], [5.508, 8.906, 13.327], [6.47, 6.453, 15.066], [4.183, 9.732, 8.275], [3.425, 0.121, 13.006], [0.881, 2.665, 6.142], [4.234, 6.1, 6.22], [9.42, 8.878, 9.908], [6.747, 6.045, 13.466], [3.023, 8.127, 12.563], [2.6, 6.318, 10.048], [3.01, 3.944, 6.75], [10.464, 6.344, 6.899], [6.355, 4.455, 5.535], [4.367, 0.51, 7.313], [9.619, 2.778, 12.893], [0.18, 0.821, 10.035], [6.404, 6.358, 9.381], [2.219, 2.569, 7.061], [7.271, 3.165, 5.949], [0.362, 2.272, 9.367], [5.732, 7.818, 9.233], [9.401, 7.14, 5.892], [5.075, 1.674, 8.215], [4.75, 0.248, 18.392], [8.6, 9.626, 24.069], [-0.007, 7.28, 15.871], [1.352, 8.242, 18.46], [5.1, 8.162, 22.676], [8.519, 2.019, 19.871], [1.6, 0.385, 22.489], [1.601, 2.91, 22.677], [6.851, 0.419, 24.445], [3.027, 9.627, 17.989], [5.863, 9.236, 20.455], [7.269, 8.542, 11.345], [6.849, 7.043, 22.965], [3.349, 5.67, 24.436], [7.555, 2.734, 18.063], [6.02, 4.367, 17.827], [1.601, 9.627, 24.07], [3.351, 8.478, 24.496], [8.598, 0.379, 22.486], [1.63, 7.958, 20.368], [6.68, 1.62, 20.71], [7.676, 7.383, 15.601], [-0.127, 1.717, 20.79], [8.892, 3.874, 20.188], [9.989, 9.566, 18.619], [3.351, 0.42, 24.44], [1.601, 8.16, 22.678], [2.453, 4.505, 19.518], [5.101, 5.636, 22.484], [1.66, 4.923, 17.787], [3.35, 1.795, 22.97], [8.6, 2.905, 22.68], [5.1, 4.379, 24.066], [6.847, 3.229, 24.495], [3.349, 7.046, 22.967], [8.826, 6.233, 16.908], [6.849, 8.477, 24.492], [5.007, 1.153, 16.39], [3.365, 1.727, 20.827], [-0.148, 3.226, 24.495], [0.942, 9.906, 14.824], [5.101, 9.628, 24.069], [8.602, 8.156, 22.677], [-0.152, 5.668, 24.445], [8.98, 5.771, 20.001], [8.212, 9.926, 19.567], [8.604, 5.629, 22.484], [1.555, 0.755, 20.374], [1.595, 5.634, 22.486], [3.351, 3.229, 24.495], [9.694, 1.427, 15.658], [3.907, 4.895, 20.709], [-0.15, 7.04, 22.97], [-0.004, 6.881, 20.844], [5.004, 0.54, 20.351], [3.181, 0.33, 16.391], [-0.149, 8.476, 24.497], [6.85, 5.67, 24.437], [9.358, 1.098, 18.224], [1.6, 4.378, 24.068], [6.849, 1.792, 22.971], [8.955, 7.736, 18.576], [6.3, 8.091, 18.052], [-0.149, 1.791, 22.969], [5.1, 2.912, 22.675], [7.293, 6.936, 20.644], [5.433, 4.435, 19.727], [0.376, 9.58, 20.464], [5.103, 0.386, 22.488], [8.6, 4.377, 24.069], [-0.152, 0.417, 24.441], [7.702, 5.478, 18.358], [7.492, 2.688, 15.399], [6.593, 0.642, 12.616], [8.291, 4.236, 14.108], [3.023, 9.661, 20.124], [8.918, 0.06, 11.799], [4.434, 4.929, 12.896], [10.106, 8.852, 15.036], [0.784, 5.746, 14.453], [3.606, 8.071, 17.0], [7.228, 9.49, 12.731], [-0.158, 5.545, 18.283], [8.215, 1.615, 16.62], [7.921, 1.999, 11.736], [1.327, 1.432, 16.079], [3.331, 6.835, 20.82], [6.886, 3.786, 12.435], [6.851, 5.096, 15.918], [9.513, 9.502, 16.572], [4.932, 2.851, 17.204], [9.653, 4.948, 15.57], [4.787, 1.725, 14.519], [1.348, 0.374, 18.338], [4.407, 5.586, 17.518], [0.603, 7.618, 13.453], [7.124, 8.406, 19.498], [2.396, 5.903, 16.0]]}, "run_times": ["melt and quench of 2 cells with the learned potential PET-MAD, 64 runs (170 atoms): 2,215 to 4,688 s each on 4 vCPUs (AMD EPYC, Intel Xeon).", "r²SCAN relaxation in VASP, 128 runs (170 atoms): 1,305 to 7,396 s each on 16 vCPUs (AMD EPYC, Intel Xeon).", "HSE06 single point in VASP, 4 runs (170 atoms): 1,923 to 3,424 s each on 16 vCPUs (AMD EPYC, Intel Xeon)."]}